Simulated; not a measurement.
{"formula": "ScAuAl", "space_group": "P-62m", "property": "relaxed structure and formation energy", "method": {"name": "r²SCAN", "program": "our DFT code", "known_error": "On alloys and other crystals with few anions or none in our tests, it missed measured formation enthalpies by 0.05 eV per atom and volumes by 1.5% on average. Its competing phases and elements may have used any of our builds. Put on one zero, their energies agreed within 0.13 meV per atom in nine of ten, but about one magnetic run in fifty ended in another state."}, "notes": ["The values with spin–orbit coupling rest on a further run, with no atom moved. All the others leave it out. In our tests on six compounds, our DFT code and VASP differed by 0.01 eV per atom on average in the coupling's effect on the formation energy.", "The hull is built from a list of measured and predicted phases of these elements, in the same method. Most of those were relaxed by a learned potential and then loosely by DFT, which in a few left the potential's cell as it was.", "In our tests the cohesive energies of 22 transition metals missed by 0.4 eV per atom on average, and a compound carries its elements' errors in proportion.", "The states at the Fermi level are averaged over about 0.1 eV.", "A label such as Au1 counts that element's sites, in the structure's order.", "The formation energy is relative to hcp Sc (ferromagnetic in r²SCAN, unlike the real metal; the moments lower that metal by about 40 meV per Sc atom), fcc Au and fcc Al."], "values": {"formation_energy_eV_per_atom": -0.823, "energy_above_hull_meV_per_atom": 0, "cohesive_energy_eV_per_atom": 4.5, "band_gap_eV": 0.0, "states_at_fermi_level_per_eV_per_atom": 0.4, "unenhanced_sommerfeld_coefficient_mJ_per_K2_per_mol_of_atoms": 0.94, "density_g_per_cm3": 8.07, "volume_Å3_per_atom": 18.45, "magnetic_order": "none", "formation_energy_with_spin_orbit_eV_per_atom": -0.864, "band_gap_with_spin_orbit_eV": 0.0, "states_at_fermi_level_with_spin_orbit_per_eV_per_atom": 0.4, "dimensions_of_bonding": 3, "is_polar": false, "nearest_neighbours_Å": {"Au–Al": 2.62, "Sc–Au": 2.87}, "neighbours": {"Sc": "5 Au (4 at 2.87 and 1 at 2.90 Å) and 6 Al (2 at 3.06 and 4 at 3.18 Å)", "Au1": "6 Al at 2.62 Å and 3 Sc at 2.90 Å", "Au2": "3 Al at 2.69 Å and 6 Sc at 2.87 Å", "Al": "4 Au (2 at 2.62 and 2 at 2.69 Å), 6 Sc (2 at 3.06 and 4 at 3.18 Å) and 2 Al at 3.10 Å"}, "shortest_distances_of_other_pairs_Å": {"Sc–Sc": 3.71, "Au–Au": 3.82}, "lowest_mixture_of_other_formulas": [{"formula": "ScAuAl2", "space_group": "Cmcm", "share_of_atoms": 0.667, "formation_energy_eV_per_atom": -0.669, "structure_is_from": "Alexandria"}, {"formula": "ScAu", "space_group": "Cmcm", "share_of_atoms": 0.333, "formation_energy_eV_per_atom": -0.86, "structure_is_by_analogy": true}], "energy_above_that_mixture_meV_per_atom": -90}, "structure": {"cell": {"a": 7.081, "c": 3.824}, "sites": [["Sc", "3f", 0.41, 0, 0], ["Au", "1a", 0, 0, 0], ["Au", "2d", "1/3", "2/3", 0.5], ["Al", "3g", 0.747, 0, 0.5]], "relaxed_in": "r²SCAN", "before_relaxation": {"source": "a calculated one from the Open Quantum Materials Database", "space_group": "P-62m", "cell": {"a": 7.32, "c": 3.615}, "sites": [["Sc", "3f", 0.3981, 0, 0], ["Au", "1a", 0, 0, 0], ["Au", "2d", "1/3", "2/3", 0.5], ["Al", "3g", 0.7357, 0, 0.5]]}}, "notes_on_the_results": {"notes": ["DFT reaches this structure both by itself and after a learned potential has taken the relaxation's first steps. No distortion of lower symmetry was looked for, except any that an order of spins or orbitals brings, so the crystal may be unstable against one.", "The ScAu in the mixture lies 5 meV per atom below a measured form, which is in space group Pm-3m (COD 1510291).", "Another structure of this formula, one from the Materials Project in space group P-62c, lies 1 meV per atom below the crystal, which counts as a tie, and has nearly the same volume.", "The relaxed crystal is itself among the listed phases, one built by analogy with a form of LuAuAl.", "No lower state came from starting with parallel spins."]}, "run_times": {"relaxation_and_ground_state": ["The learned potential PET-MAD, first guess at the structure, which DFT may not use (9 atoms): 16 s on 4 vCPUs (AMD EPYC).", "Our DFT code, r²SCAN single point, 6 runs (9 atoms): from 9 s (225 k-points, light settings) to 18 s (96 k-points, spin-polarised) on 4 vCPUs (AMD EPYC), summing to 84 s.", "Our DFT code, r²SCAN relaxation, 2 runs (9 atoms): 17 s (128 k-points, 7 steps) and 55 s (324 k-points, 12 steps) on 4 vCPUs (AMD EPYC).", "Our DFT code, r²SCAN single point with band energies (9 atoms, 360 k-points, bands at 144 k-points): 10 s on 16 vCPUs (AMD EPYC).", "Our DFT code, r²SCAN single point with density of states (9 atoms, 128 k-points, 1,024-point k-mesh for the density of states): 18 s on 4 vCPUs (AMD EPYC).", "Our DFT code, r²SCAN+SOC single point with density of states (9 atoms, 128 k-points, 1,024-point k-mesh for the density of states): 24 s on 16 vCPUs (AMD EPYC).", "Together these used 22 vCPU-minutes."]}}